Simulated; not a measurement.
{"formula": "LaZnAs2", "space_group": "P4/nmm", "property": "orbital make-up of the electronic states", "method": {"name": "r²SCAN, with Löwdin's projections of the states", "program": "our DFT code", "known_error": "In our tests on 61 crystals, our DFT code and VASP agreed within 0.05 eV on a centre and 1 point on a share nine times in ten, but another choice of orbitals often changes a share by 10 to 60% of itself, and typically moves a centre by 0.1 eV, or by 0.3 for an early metal's d and 0.7 for a metal's p."}, "notes": ["Our DFT code projects the states on free atoms' orbitals, made orthogonal by Löwdin's method, and our own script averages over energy, so counts and shares are approximate.", "A shell's centre is the mean energy of the middle 80% of its filled states, over all its element's atoms, and its marks are the means around their 10% and 90% points. Its count includes its share of the bonds, so a formally empty shell has one too.", "In our tests against measurement (in arXiv:1505.05245 and arXiv:2007.11150), r²SCAN put the d states of Zn and Cd 1.6 to 3.2 eV too high.", "Energies are from the Fermi level, and states are counted down to −12 eV, or −17 for La 5d, Zn 3d, As 4s and As 4p. A shell may have gaps between its marks, so its centre is a mean and needn't be a level. Weight in a distant band can pull a mark far out, and the centre too.", "Densities of states are of both spins, and are converged to about 5%, except beside narrow peaks and in dips. Those at the Fermi level are averaged over about 0.1 eV, so beside a steep edge they take in its tail.", "The rest of the states lies in shells that aren't named, such as most elements' outer s, or in no orbital, as between the atoms. Most metals' empty p shells aren't projected on, so their neighbours' counts and shares take in part of that weight.", "The d shell of La is wide enough to take in part of the neighbours' states, so its weight in the filled states and at the Fermi level can be too high.", "The f shell of La is empty in the free atom, so its count is mixed in from other states, and its weight in the filled states and at the Fermi level depends much on the projection."], "values": {"filled_shells": {"La 5d": {"electrons_per_atom": 2.2, "centre_eV": null, "lower_mark_eV": null, "upper_mark_eV": -0.7}, "La 4f": {"electrons_per_atom": 0.2, "centre_eV": -2.32, "lower_mark_eV": -5.5, "upper_mark_eV": -0.3}, "Zn 3d": {"electrons_per_atom": 10.0, "centre_eV": -8.91, "lower_mark_eV": -9.2, "upper_mark_eV": -8.6}, "As 4s": {"electrons_per_atom": 1.6, "centre_eV": -11.56, "lower_mark_eV": -13.0, "upper_mark_eV": -7.4}, "As 4p": {"electrons_per_atom": 3.8, "centre_eV": -3.71, "lower_mark_eV": -6.7, "upper_mark_eV": -1.9}}, "states_at_the_fermi_level_per_eV_per_atom": 0.3, "mean_states_per_eV_per_atom_in_ranges_from_the_fermi_level": {"−1.5 to 0 eV": 0.17, "−0.3 to 0 eV": 0.18, "0 to 0.3 eV": 0.51, "0 to 1.5 eV": 0.91}, "shares_at_the_fermi_level_percent": {"La 5d": 43, "As 4p": 24, "La 4f": 10, "As 4s": 3, "the rest": 19}, "states_at_the_fermi_level_per_eV_per_atom_of_its_element": {"La 5d": 0.52, "La 4f": 0.12, "Zn 3d": 0.006, "As 4s": 0.017, "As 4p": 0.14}}, "structure": {"origin_choice": 2, "cell": {"a": 4.156, "c": 10.322}, "sites": [["La", "2c", 0.25, 0.25, 0.284], ["Zn", "2a", 0.75, 0.25, 0], ["As", "2b", 0.75, 0.25, 0.5], ["As", "2c", 0.25, 0.25, 0.8522]], "relaxed_in": "r²SCAN", "starting_structure": "a calculated one from the Alexandria database"}, "ground_state": {"method": "r²SCAN", "program": "our DFT code", "energy_above_hull_meV_per_atom": 134, "magnetic_order": "none"}, "notes_on_the_results": {"notes": ["Part of La 5d lies far down, among the s bands, which pull its lower mark down to −10.5 eV, and can pull its centre too, which comes out at −3.79 eV, so neither is given as a value.", "Within 1.5 eV of the Fermi level the density of states, per eV and atom and averaged over about 0.1 eV, is highest (1.88) at the upper end of that range. Within 1.5 eV of the Fermi level it is lowest (0.020) at the lower end of that range."]}, "run_times": {"this_property": ["Our DFT code, r²SCAN single point with density of states (8 atoms, 324 k-points, 1,792-point k-mesh for the density of states): 21 s on 16 vCPUs (Intel Xeon)."]}}